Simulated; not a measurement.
{"formula": "In3AsP2", "space_group": "Cc", "property": "point defect", "of": {"defect": "S on P's site", "site": ["P", "4a", 0.3825, 0.417, 0.1282]}, "method": {"name": "DD-RSH-CAM supercell at one k-point, with the atoms held where r²SCAN+rVV10 left them after a search in PBEsol, and corrected for its size", "program": "VASP 6.6.1, with our DFT code for the band gap and the permittivities, and pydefect 0.10.1 for the correction", "known_error": "Seventeen donors' levels were 0.19 eV from measured ones on average, but the six deeper than 0.1 eV were 0.4 off and the worst 1.7."}, "notes": ["Only the nearest neighbours are listed, so longer bonds may be left out.", "A shallow level's depth isn't the hybrid's own, since the model takes its mass and permittivity from the study in r²SCAN."], "caution": "Some of these results are doubtful; see the notes after them.", "structure": {"cell": {"a": 7.286, "b": 12.624, "c": 7.284, "beta": 109.45}, "sites": [["In", "4a", 0, 0.083, 0], ["In", "4a", 0.0097, 0.2459, 0.5008], ["In", "4a", 0.0118, 0.4124, 0.0086], ["As", "4a", 0.3821, 0.0842, 0.1275], ["P", "4a", 0.3819, 0.2517, 0.6285], ["P", "4a", 0.3825, 0.417, 0.1282]], "relaxed_in": "r²SCAN+rVV10", "starting_structure": "a calculated one from the Alexandria database"}, "values": {"host_band_gap_eV": 1.12, "stable_charges": [1, 0], "transition_levels": [{"charges": "+1/0", "above_valence_band_eV": 1.12, "below_conduction_band_eV": 0.0, "kind": "shallow donor"}]}, "ground_state": {"method": "r²SCAN+rVV10", "program": "our DFT code", "energy_above_hull_meV_per_atom": 2, "magnetic_order": "none"}, "notes_on_the_results": {"notes": ["Charges from +3 to −1 were calculated, in a supercell of 48 atoms whose images lie 11.1 Å apart. There, at one mean-value k-point, away from Γ, VASP relaxed 17 defect structures with PBEsol, and then, with r²SCAN+rVV10, the best at each charge that the defect held. A relaxation stops, often at its first step in the second functional, once it is predicted to gain under 4 meV more in the first or 8 meV in the second, and that gain is counted. One that runs out of steps may have up to 50 meV left. The size correction (after Kumagai and Oba) uses a static permittivity of 13.4. Of two sites it is on the one that is lowest at a charge of +1, by 0.01 eV in PBEsol. Its other charges were started only there, and on another site its levels may differ.", "VASP then ran DD-RSH-CAM on two of the defect's structures and on the perfect cell, with the atoms held. Those are the states that were stable in r²SCAN or might become so, and the hybrid hasn't tested any other charge. The valence-band top is the perfect cell's highest level, moved by r²SCAN's step from its k-point to the true top, and the gap of 1.1 eV is DD-RSH-CAM's by our DFT code. DD-RSH-CAM's share of exact exchange falls from 100% at short range to 10% at long range, which is the inverse of the crystal's electronic permittivity, and is half way between at 0.4 Å.", "As the Fermi level rises through the gap, the defect's charge goes from +1 to 0. (+1/0) is shallow: no deeper state of its electron was found, and a hydrogen-like model with a calculated band mass of 0.077 free-electron masses binds it by under 0.01 eV. No negative state was found to be stable in the gap.", "Counting from the valence-band top, the study from r²SCAN+rVV10's energies, in HSE06's gap of 1.1 eV, has (+1/0) shallow, under 0.01 eV from the conduction-band bottom by a hydrogen-like model.", "At a charge of +1, it has 4 In at 2.63 Å, where P had 4 In at 2.55 Å.", "In DD-RSH-CAM some of the charge is in a band at a charge of 0, so that state is left out.", "At a charge of −1 the extra electrons spread widely from each of the search's usual starting structures that settled in PBEsol, whose conduction band lies too low. So four distorted starting structures were relaxed again at a k-point where that band lies 0.20 eV higher. The lowest structure that kept those electrons localised was relaxed in r²SCAN+rVV10 at the usual k-point, and kept them there too.", "These further numbers aren't settled. A state at a charge of 0 isn't counted, since some of the charge is in a band. If it is counted, then by DD-RSH-CAM's own states, at +1 and 0, (+1/0) lies 0.78 eV inside the conduction band. The energy of so spread an electron depends on the cell. At its one k-point, the perfect crystal's lowest empty level lies 1.22 eV above the conduction-band bottom, and the electron gains up to 0.16 eV by exchange with itself.", "The remaining notes are on the crystal's structure and ground state.", "At its size, the gap in r²SCAN+rVV10 is typically 20 to 40% too narrow, by our tests, and can be under half the real one."]}, "run_times": {"this_property": ["Our DFT code, r²SCAN DFPT permittivity and Born charges with their ground state (12 atoms, 5×5×5 k-mesh, further k-points of its own for the field's response): 3.8 min on 16 vCPUs (Intel Xeon).", "Our DFT code, RPA@r²SCAN dielectric matrix at one q-point with its ground state (12 atoms, 3 k-points, 1,318 empty bands, 150 eV screening cutoff): 2.4 min on 16 vCPUs (AMD EPYC).", "Our DFT code, DD-RSH-CAM single point (12 atoms, 60 k-points): 2.2 min on 16 vCPUs (AMD EPYC).", "Our DFT code, r²SCAN single point, 2 runs (12 atoms): 7 s (36 k-points) and 27 s (5×5×5 k-mesh) on 4 vCPUs.", "Our DFT code, r²SCAN single point with band energies, 2 runs (12 atoms): 12 s (4×4×4 k-mesh, bands at 4 k-points) and 39 s (80 k-points, bands at 129 k-points) on 4 vCPUs.", "Our DFT code, r²SCAN single point with band energies (12 atoms, 80 k-points, bands at 5 k-points): 8 s on 16 vCPUs (Intel Xeon).", "Our DFT code, HSE06 single point (12 atoms, 60 k-points): 3.5 min on 16 vCPUs (Intel Xeon).", "Our DFT code, r²SCAN DFPT Γ-point phonons, permittivity and Born charges with their ground state (12 atoms, 5×5×5 k-mesh, further k-points of its own for the field's response): 2.0 min on 16 vCPUs (AMD EPYC).", "pydefect, finite-size charge corrections, 19 runs: 2 s each on 4 vCPUs, summing to 38 s.", "Its runs, timed or not, include those on the perfect crystal, and the semilocal search for the defect's structures."]}}